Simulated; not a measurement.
{"formula": "ZrAg3", "space_group": "Pmmn", "property": "relaxed structure and formation energy", "method": {"name": "r²SCAN", "program": "dft", "known_error": "On alloys and other crystals with few anions or none in our tests, it missed measured formation enthalpies by 0.05 eV per atom and volumes by 1.5% on average. Its competing phases and elements may have used any of our builds. Put on one zero, their energies agreed within 0.13 meV per atom in nine of ten, but about one magnetic run in fifty ended in another state."}, "notes": ["A learned potential took the relaxation's first steps, and DFT finished it. No distortion of lower symmetry was looked for, except any that an order of spins or orbitals brings, so the crystal may be unstable against one.", "The hull is built from a list of measured and predicted phases of these elements, in the same method. Most of those were relaxed by a learned potential and then loosely by DFT, which in a few left the potential's cell as it was.", "In our tests the cohesive energies of 22 transition metals missed by 0.4 eV per atom on average, and a compound carries its elements' errors in proportion.", "The states at the Fermi level are averaged over about 0.1 eV.", "A label such as Ag1 counts that element's sites, in the structure's order.", "The formation energy is relative to ω-Zr (lower in r²SCAN than its usual form) and fcc Ag.", "Our list of phases has no other structure of this formula, so none was compared."], "values": {"formation_energy_eV_per_atom": -0.025, "energy_above_hull_meV_per_atom": 36, "cohesive_energy_eV_per_atom": 3.6, "band_gap_eV": 0.0, "states_at_fermi_level_per_eV_per_atom": 0.65, "unenhanced_sommerfeld_coefficient_mJ_per_K2_per_mol_of_atoms": 1.53, "density_g_per_cm3": 9.43, "volume_Å3_per_atom": 18.27, "magnetic_order": "none", "dimensions_of_bonding": 3, "is_polar": false, "nearest_neighbours_Å": {"Ag–Ag": 2.86, "Zr–Ag": 2.89}, "neighbours": {"Zr": "12 Ag at 2.89 to 3.05 Å [anticuboctahedron]", "Ag1": "8 Ag (2 at 2.86, 2 at 2.93 and 4 at 2.98 Å) and 4 Zr (2 at 2.93 and 2 at 3.05 Å) [anticuboctahedron]", "Ag2": "8 Ag at 2.86 to 3.09 Å and 4 Zr (1 at 2.89, 1 at 2.94 and 2 at 2.98 Å) [anticuboctahedron]"}, "lowest_mixture_of_other_formulas": [{"formula": "ZrAg", "space_group": "P4/nmm", "share_of_atoms": 0.5, "formation_energy_eV_per_atom": -0.123, "structure_is_from": "the Materials Project"}, {"formula": "Ag", "share_of_atoms": 0.5}], "energy_above_that_mixture_meV_per_atom": 36}, "structure": {"origin_choice": 2, "cell": {"a": 4.844, "b": 6.093, "c": 4.951}, "sites": [["Zr", "2a", 0.25, 0.25, 0.1603], ["Ag", "2b", 0.25, 0.75, 0.1743], ["Ag", "4e", 0.25, 0.5037, 0.6662]], "relaxed_in": "r²SCAN", "before_relaxation": {"source": "a calculated one from the Open Quantum Materials Database", "space_group": "Pmmn", "origin_choice": 2, "cell": {"a": 4.86, "b": 6.066, "c": 5.04}, "sites": [["Zr", "2a", 0.25, 0.25, 0.1591], ["Ag", "2b", 0.25, 0.75, 0.1721], ["Ag", "4e", 0.25, 0.5026, 0.6658]]}}, "notes_on_the_results": {"notes": ["The relaxed crystal is itself among the listed phases, one built by analogy with a form of ZrAu₃.", "No lower state came from starting with parallel or opposed spins."]}, "run_times": {"relaxation_and_ground_state": ["The learned potential PET-MAD, first guess at the structure, which DFT may not use (8 atoms): 11 s on 4 vCPUs (AMD EPYC).", "r²SCAN single point, 10 runs (8 atoms): from 7 s (200 k-points, light settings) to 23 s (200 k-points, spin-polarised, light settings) on 4 vCPUs (AMD EPYC), summing to 2.2 min.", "r²SCAN single point, 4 runs (16 atoms, spin-polarised, light settings): from 9 s to 16 s (both of those: 108 k-points) on 16 vCPUs (AMD EPYC), summing to 52 s.", "r²SCAN relaxation (8 atoms, 240 k-points, 6 steps): 12 s on 16 vCPUs (AMD EPYC).", "r²SCAN single point with band energies (8 atoms, 300 k-points, bands at 270 k-points): 10 s on 16 vCPUs (AMD EPYC).", "Together these used 29 vCPU-minutes."]}}